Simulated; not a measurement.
{"formula": "NaAg2Br4", "space_group": "Imma", "property": "optical response and colour of a metal", "method": {"name": "r²SCAN+rVV10", "program": "dft", "known_error": "In our tests on 21 metals, its reflectance near 633 nm missed the measured one by 4 percentage points in the median, but by 19 to 28 in copper, TiN and AuAl₂, and in an earlier test by 38 in VN."}, "notes": ["The spectrum is that of independent particles, without local fields or spin–orbit coupling. The free electrons' damping isn't calculated, but taken as 0.1 eV. The transitions between bands are smeared by 0.1 eV, and their lifetimes, which would smooth peaks and dips, are left out.", "A reflectance is a flat surface's at normal incidence, and the colour is that of its mirror reflection in daylight. They and ε are means over polarisations. The film is free-standing and has that mean ε, and the sunlight is AM1.5G. The sphere is far smaller than the wavelength, and a value for a range is a mean over photon energy. The dip is the lowest clear local minimum from 390 to 750 nm, and its place is only rough.", "r²SCAN+rVV10 puts the filled d bands of Ag too high, so any transitions from them begin too low, in a true metal by some tenths of an eV.", "The lowest plasmon is taken as the first energy at which ε₁ rises through zero with an ε₂ under 2, or under 5 if that zero is sharp. The strongest peak of energy loss can lie far higher."], "caution": "The crystal's structure or ground state is in some doubt; see the notes after the results.", "structure": {"cell": {"a": 8.232, "b": 8.994, "c": 9.546}, "sites": [["Na", "4a", 0, 0, 0], ["Ag", "4c", 0.25, 0.25, 0.25], ["Ag", "4e", 0, 0.25, 0.7097], ["Br", "8h", 0, 0.0434, 0.2913], ["Br", "8i", 0.2233, 0.25, -0.0429]], "relaxed_in": "r²SCAN+rVV10", "starting_structure": "a calculated one from the Alexandria database"}, "values": {"unscreened_plasma_energy_of_free_electrons_eV": 2.01, "least_unscreened_plasma_energy_over_polarisations_eV": 1.48, "polarisation_of_plasmon_and_onset": "along b", "lowest_plasmon_eV": 1.8, "interband_onset_eV": null, "width_of_clear_window_above_plasmon_eV": 0.89, "reflectance_percent": {"450 nm": 8, "550 nm": 6, "633 nm": 3, "650 nm": 3}, "permittivity_at_633_nm": {"ε1": 1.6, "ε2": 0.61}, "dip_in_reflectance": {"wavelength_nm": 640, "reflectance_percent": 3}, "interband_ε2": {"0.5 eV": 14, "0.75 eV": 4.7, "1 eV": 2.2, "1.25 eV": 3.8, "1.5 eV": 2.4, "2 eV": 0.57, "3 eV": 0.43, "5 eV": 2.8}, "colour_CIELAB": {"L*": 28, "a*": -5, "b*": -9, "C*": 10}, "sunlight_absorbed_by_an_opaque_piece_percent": 76, "daylight_through_a_10_nm_film_percent": 92, "width_of_hyperbolic_range_eV": 0.21, "absorption_of_a_small_sphere_in_water_um2_per_um3": {"400 to 700 nm": 5.0, "700 to 1350 nm": 23}, "mean_interband_ε2_from_800_to_2500_nm": 4.6}, "ground_state": {"method": "r²SCAN+rVV10", "program": "dft", "energy_above_hull_meV_per_atom": 27, "magnetic_order": "none"}, "notes_on_the_results": {"notes": ["The free electrons' plasma energy is 2.01 eV (1.5 along a, 2.7 along b and 1.6 along c). The plasmon is given for light polarised along b, where the crystal conducts best. With the transitions between bands, the lowest plasmon lies at 1.80 eV, where that polarisation's ε₁ rises through zero and ε₂, with the free electrons' part, is 0.75. By axis, the lowest plasmons are: none under 8 eV (a zero at 0.72 eV is too damped) along a, 1.80 eV along b and none under 8 eV (a zero at 1.30 eV is too damped) along c.", "Up to 8 eV, the mean ε₂ of the transitions between bands has local peaks of 3.9 at 1.3 eV, 0.85 at 2.6 eV, 3.2 at 5.4 eV and 4.0 at 6.8 eV. For light polarised along b, the ε₂ of the transitions between bands is already over 1 at 0.3 eV, the lowest energy that is looked at, so no onset is given. But it falls under 1 higher up. Counting only energies below 5 eV, it stays there longest from 2.88 eV, and that stretch ends at 4.15 eV. It stays under 1 from the plasmon up to 2.69 eV, which is a clear window of 0.89 eV.", "At 633 nm, depending on the polarisation, it reflects 5% along a, 2% along b and 3% along c, a contrast of 3 points.", "Between 0.5 and 5 eV, a small sphere of it in water absorbs with its most prominent peak at 1.22 eV, where its cross-section for each volume is 36 μm² per μm³ and ε is −3.4 + 1.6i for the polarisation that absorbs most. The sphere's plasmon needs ε₁ near −3.5 and a small ε₂.", "From 0.97 eV to 1.18 eV the crystal is hyperbolic: ε₁ is negative for one polarisation and positive for another, and in both larger in size than ε₂. The loss matters least at 1.08 eV, where ε is 5.0 + 3.1i along a, −6.0 + 1.8i along b and −1.5 + 2.7i along c. Its lower end is set by the positive ε₁, and just beyond it ε is 2.9 + 3.0i along a. Its upper end is set by the positive ε₁, and just beyond it ε is 5.9 + 6.2i along a.", "The remaining notes are on the crystal's structure and ground state.", "The crystal's relaxation moved far from the starting structure.", "By the formula's charges, there are holes on its Ag or its anions, which r²SCAN+rVV10 may spread too far. So the real crystal may have moments or a gap, as most other salts with such holes do in our calculations."]}, "run_times": {"this_property": ["r²SCAN+rVV10 single point with independent-particle optics (14 atoms, 192 k-points, 48-point k-mesh for the optics, 174 bands, k·p interpolation between the k-points): 46 s on 16 vCPUs (Intel Xeon)."]}}